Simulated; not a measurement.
{"formula": "Na2U2SiO8F2", "space_group": "I4_1/amd", "property": "Seebeck coefficient against doping and temperature", "of": {"carriers": "electrons"}, "method": {"name": "Boltzmann equation at a constant relaxation time, on r²SCAN's bands with spin–orbit coupling", "program": "The DFT code and BoltzTraP2 26.3.1", "known_error": "In our only tests with gaps over 1 eV in r²SCAN, on three oxides and TiCoSb, whose gaps reach 2.2 eV, it fell short of all 14 measured coefficients, typically by a third. Our checks add no k-points between the lines that a note describes, so a value can occasionally be off by several times what they show, above all where many bands cross near an edge, as in a supercell."}, "notes": ["Each mass is that of one parabolic band with as many electrons and the same conductivity or Seebeck coefficient.", "While one sign of carrier conducts, the coefficient depends on how the relaxation time changes with energy, and not on its length. The second set of values has scattering in proportion to the density of states, which in doped crystals missed measurements by more, nearly always falling short, and sometimes had the wrong sign.", "Doping only moves the Fermi level in the static crystal's bands, which is crude at 10²¹ per cm³. Phonon drag and polarons are left out, and whether the crystal can be so doped or so heated isn't calculated.", "The remaining notes are on the crystal's structure and ground state.", "Where empty 5f levels set the gap, that in r²SCAN can be far narrower than a hybrid functional's, and we haven't tested it against measurement.", "With spin–orbit coupling a gap in r²SCAN is usually too narrow, so it needn't be nearer the real one than the gap without."], "caution": "Some of these results are doubtful; see the notes after them.", "structure": {"origin_choice": 2, "cell": {"a": 6.96, "c": 18.433}, "sites": [["Na", "8c", 0, 0, 0], ["U", "8e", 0, 0.25, 0.2014], ["Si", "4b", 0, 0.25, 0.375], ["O", "16h", 0, 0.0108, 0.7971], ["O", "16h", 0, 0.0732, 0.4324], ["F", "8e", 0, 0.25, 0.0815]], "relaxed_in": "r²SCAN", "starting_structure": "a measured one from the Crystallography Open Database"}, "values": {"net_doping_per_cm3": [1e+18, 1e+19, 1e+20, 1e+21], "seebeck_coefficient_microvolt_per_K": {"300 K": [-831, -632, -434, -231], "600 K": [-847, -649, -450, -248], "900 K": [-858, -660, -462, -260]}, "seebeck_coefficient_with_scattering_by_density_of_states_microvolt_per_K": {"300 K": [-831, -632, -434, -231], "600 K": [-846, -648, -449, -247], "900 K": [-853, -659, -460, -259]}, "seebeck_coefficient_by_axis_microvolt_per_K": {"a": {"300 K": [-831, -632, -433, -231], "600 K": [-847, -649, -450, -248], "900 K": [-858, -660, -462, -260]}, "c": {"300 K": [-845, -647, -447, -241], "600 K": [-847, -649, -450, -247], "900 K": [-857, -663, -464, -263]}}, "conductivity_over_relaxation_time_1e18_per_ohm_m_s": {"300 K": [0.00096, 0.0096, 0.096, 0.93], "600 K": [0.0006, 0.006, 0.059, 0.57], "900 K": [0.0004, 0.004, 0.04, 0.38]}, "conductivity_over_relaxation_time_by_axis_1e18_per_ohm_m_s": {"a": {"300 K": [0.0014, 0.014, 0.14, 1.4], "600 K": [0.00088, 0.0088, 0.088, 0.84], "900 K": [0.0006, 0.006, 0.06, 0.57]}, "c": {"300 K": [3.9e-05, 0.00039, 0.0039, 0.039], "600 K": [2.5e-05, 0.00025, 0.0025, 0.024], "900 K": [1.7e-05, 0.00017, 0.0017, 0.016]}}, "fermi_level_above_the_conduction_band_bottom_eV": {"300 K": [-0.21, -0.15, -0.09, -0.03], "600 K": [-0.46, -0.34, -0.22, -0.1], "900 K": [-0.71, -0.53, -0.35, -0.17]}, "conductivity_mass_in_electron_masses": {"300 K": [29, 29, 29, 30], "600 K": [47, 47, 48, 50], "900 K": [70, 70, 70, 73]}, "seebeck_mass_in_electron_masses": {"300 K": [14, 14, 14, 13], "600 K": [7.7, 7.7, 7.7, 7.2], "900 K": [5.6, 5.6, 5.6, 5.3]}, "highest_power_factor_over_relaxation_time_1e10_W_per_m_K2_s": {"300 K": 5.0, "600 K": 3.5, "900 K": 2.6}, "doping_at_that_power_factor_per_cm3": {"300 K": 1e+21, "600 K": 1e+21, "900 K": 1e+21}, "seebeck_coefficient_at_that_power_factor_microvolt_per_K": {"300 K": -231, "600 K": -248, "900 K": -260}, "gap_of_these_bands_eV": 2.12}, "ground_state": {"method": "r²SCAN", "program": "dft", "energy_above_hull_meV_per_atom": 0, "magnetic_order": "none"}, "notes_on_the_results": {"notes": ["Those differ slightly, which adds to the error of any difference between the runs, and can by itself fail a check.", "The electrons are so heavy that they may hop rather than move in bands, which the calculation assumes.", "The bands have a gap of 2.12 eV, against a gap of 2.52 eV without spin–orbit coupling. r²SCAN puts empty f bands too low and filled ones too high, so these results would be unreliable if the narrow f bands of U lay near a band edge, which this calculation doesn't tell.", "Within 0.3 eV of their bottom, the conduction bands have minima at Γ (one valley), at the zone-boundary point k = (0, 0, 1) (one valley), at Γ (one valley, 0.02 eV higher), at the zone-boundary point k = (0, 0, 1) (one valley, 0.06 eV higher) and further off at other points. Here k is in the reciprocal axes of the conventional cell. Valleys with a barrier of under 15 meV between them count as one. Where two bands cross, the interpolation can make the crossing look like a valley.", "The electrons are so heavy that their band is probably the f band of U, so these values are unreliable.", "The sums count the calculated bands' states within 1.2 eV of the band edges, with BoltzTraP2's limit on the Fermi function's argument (fd._FD_XMAX) set to 60. For the second set, our script finds the mean squared velocity at each energy in bins of 0.005 meV, on up to eight randomly shifted k-meshes.", "BoltzTraP2 interpolated the bands from 182 k-points that symmetry leaves distinct, and misses further points near the edges by about 1 meV. The crystal's lattice planes lie up to 9.2 Å apart, so each k-point near a band edge was put on a line of 16 across the zone, at right angles to those planes. As a check, the sums were repeated with lines of half as many, and with a Fourier series that is smoother from one line to the next, each time with other random shifts. That changes the given tables of Seebeck coefficients and conductivities by 2% or less, with a coefficient's size taken as at least 86 μV/K and at most 500.", "The values without an axis are for grains of all orientations side by side. It can conduct under 5% as well along c as it does at best, so the coefficient there is of little use.", "The highest power factor is sought among the dopings of 10¹⁷ to 10²¹ per cm³ that give the coefficient the carriers' own sign, and leave the Fermi level within 0.5 eV of the gap. At 300, 600 and 900 K it is still rising at one of those limits."]}, "run_times": {"this_property": ["r²SCAN+SOC single point with band energies, 2 runs (30 atoms, 32 k-points): 61 s (bands at 18 k-points) and 77 s (bands at 44 k-points) on 16 vCPUs (Intel Xeon).", "r²SCAN+SOC single point with band energies (30 atoms, 32 k-points, bands at 154 k-points): 36 min on 16 vCPUs (Intel Xeon).", "BoltzTraP2, band interpolation and Boltzmann transport, 3 runs (30 atoms, 24 bands): from 18 s (102 irreducible k-points) to 23 s (182 irreducible k-points) on 4 vCPUs (AMD EPYC), summing to 64 s.", "BoltzTraP2, band interpolation and search for valleys (30 atoms, 24 bands, 34 irreducible k-points): 2 s on 4 vCPUs (AMD EPYC).", "Together these used 10 vCPU-hours."]}}